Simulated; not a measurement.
{"property": "XPS core-level shifts at a defect", "host": "bulk hexagonal BN", "formula": "BN", "space_group": "P6_3/mmc", "defect": "Be on a site of B next to a vacancy of N", "symbol": "Be_B–v_N(+2)", "charge": 2, "series": ["Core-level shifts of Be in bulk hexagonal BN", "Core-level shifts of the host's atoms around a guest on a site of B next to a vacancy of N in bulk hexagonal BN"], "method": "Every value is calculated by DFT, and not measured, in the plane-wave PAW program VASP 6.6.1. The cell has 168 sites, on the measured lattice (Wyckoff, Crystal Structures, volume 1, 1963), with one mean-value k-point, a cutoff of 410 eV and the PAW files B_GW, Be_GW and N. The start is the lowest state of this charge in an earlier search of many sites, shapes and spins, in r²SCAN and HSE06. Its relaxation is in the meta-GGA r²SCAN, as a closed shell. That state's bonds, charges and core levels are used to choose at most three atoms, within 5.5 Å of the defect. On that structure, r²SCAN, the screened hybrid HSE06 and the GGA PBEsol give each one's binding energy as the difference of two total energies (ΔSCF), without and with a whole core hole. Its electron leaves the cell, the valence electrons relax, and the atoms and the other core electrons are held. The hole has no spin, and there is no spin–orbit coupling. Such an energy holds a constant of the PAW file, so only its shift is given, from a reference in the same supercell. Our own code aligns each cell with the perfect one by its far atoms' core levels, and takes out the potential of a charged defect's images, as Kumagai and Oba's point charges (Phys. Rev. B 89, 195205) in the crystal's calculated static permittivity. Bader charges are from critic2, with the smooth valence density summed in the whole density's basins, so they can differ from all-electron ones. The warm-ups start from neutral atoms' density, which in a charged cell draws a harmless warning from VASP's mixer (BRMIX).", "definitions": "A positive shift is to a higher binding energy. It's that between two peaks of one sample, with one Fermi level, in the limit of few defects. A defect that moves the Fermi level also moves all the peaks together, which isn't counted. A charged defect's own potential is counted, with no screening by free carriers or by a nearby defect of the other sign. The initial-state part is from the Kohn–Sham core level in the ground state, and the screening part is the rest, which is negative where the electrons screen the hole better than at the reference. The final state is the one that an SCF with a closed shell reached, and there are no satellites, widths or intensities. Few atoms lie beside a dilute defect, so a shift doesn't show that its peak could be seen. A small v is a vacancy.", "lab_check": "This method missed its lab check, whose mark was a mean miss of 25%. On 36 shifts of a host's atom with one or two known bonds changed, r²SCAN's mean miss was 0.63 eV, or 56% of the measured shifts' mean size (59% in HSE06 and 52% in PBEsol). Of the 34 that were measured at 0.3 eV or more, it gave 33 the right sign and 1 almost no shift, but it gave the smaller shift of Si–H in silicon the wrong sign. All are lines of O, C, Si, Ge or As, so no metal's line was checked, and none was measured at a lone defect in a bulk crystal. They are of the same bond at a surface, at an interface or in a film, where its strain, screening and charge differ. Our shift was too large in 13 of the 14 where our defect was charged (mostly O–H), and too small in 15 of the 22 where it was neutral. On 6 shifts between two forms of a guest, mostly in heavily doped or implanted samples, r²SCAN's mean miss was 2.55 eV (89%), with every sign right. Most of that miss is from two shifts in SiO₂ between forms of opposite charge, which it made about 2.5 times too large.", "known_error": "In our tests in r²SCAN, a cell about twice as large moved 35 shifts at 16 charged defects by a mean 0.02 eV (1.5% of their mean size) and at most 0.08, and 12 shifts at 6 neutral ones by a mean 0.04 eV (6%) and at most 0.15, at a deep defect in silicon. A cutoff of 600 eV with harder PAW files for the light elements moved 20 shifts by a mean 0.01 eV (0.7%). Like atoms' core levels in the perfect cells differ by up to 0.04 eV, and mostly by under 0.01, so a shift of under 0.1 eV means little. Searching 61 defects again, with three times the random moves, found a lower state at 7 of their 183 stable charges (4%).", "notes": ["For Be 1s, r²SCAN's initial-state shifts are rough, and so are its screening parts. The whole shifts aren't affected.", "In our test on one pair of gas molecules, the frozen core of this PAW file for B made the B 1s shift 7% larger than all-electron ΔSCF's in PySCF."], "lines": [{"line": "Be 1s", "atom": "Be2", "which": "the defect's own Be", "neighbours_in_r²SCAN": "3 N at 1.56 to 1.89 Å", "Bader_charge_in_r²SCAN_e": 1.68, "against": "the line of Be_B(-1) in the same crystal", "shift_eV": {"r²SCAN": 5.11, "HSE06": 5.22, "PBEsol": 5.0}, "agreement_between_methods": "The three methods agree on the sign. They span 0.22 eV, or 4% of their mean size.", "alignment_and_images_included_in_r²SCAN_eV": 1.99, "reference_sites_in_r²SCAN": [{"neighbours": "3 N at 1.55 Å", "Bader_charge_e": 1.66}]}, {"line": "N 1s", "atom": "N6", "which": "the N whose bonds the defect changes most, or one of several such, which is on or near a site of its own, 1.6 Å from the nearest part of the defect", "neighbours_in_r²SCAN": "2 B at 1.39 to 1.44 Å and 1 Be at 1.57 Å", "Bader_charge_in_r²SCAN_e": -2.25, "against": "the line of N in the perfect crystal", "shift_eV": {"r²SCAN": 0.21, "HSE06": 0.21, "PBEsol": 0.24}, "agreement_between_methods": "The three methods agree on the sign. They span 0.03 eV, or 14% of their mean size.", "parts_in_r²SCAN_eV": {"initial_state": 0.31, "screening": -0.1}, "alignment_and_images_included_in_r²SCAN_eV": 1.3, "reference_sites_in_r²SCAN": [{"neighbours": "3 B at 1.45 Å", "Bader_charge_e": -2.22}]}, {"line": "B 1s", "atom": "B9", "which": "the B whose bonds the defect changes most, or one of several such, which is on or near a site of its own, 1.9 Å from the nearest part of the defect", "neighbours_in_r²SCAN": "2 N at 1.33 to 1.34 Å", "Bader_charge_in_r²SCAN_e": 2.14, "against": "the line of B in the perfect crystal", "note": "With the hole the lowest empty level lies only 0.05 eV in r²SCAN above the highest filled one, at this k-point, and the far atoms feel only part of the charge that they do of a hole in the perfect crystal (56% in r²SCAN). So some charge may have fallen towards that hole, or another final state may lie close by, and this shift is less sure.", "shift_eV": {"r²SCAN": 3.33}, "no_value": {"HSE06": "With the core hole, the electrons didn't pass our tests of convergence.", "PBEsol": "With the core hole, the far atoms feel about half of the usual charge or less, by a rough test of ours. So unless a filled defect level is only polarised, the valence band may have given the defect much of an electron, leaving a hole spread over the cell, whose energy this cell can't give."}, "parts_in_r²SCAN_eV": {"initial_state": 3.78, "screening": -0.45}, "alignment_and_images_included_in_r²SCAN_eV": 1.29, "reference_sites_in_r²SCAN": [{"neighbours": "3 N at 1.45 Å", "Bader_charge_e": 2.22}]}], "structure_in_r²SCAN": {"shape": "One B lies between the sites, with 3 N at 1.42 to 1.63 Å. One Be lies between the sites, with 3 N at 1.56 to 1.89 Å. A 3-fold site of B is empty, 1.04 Å from the B and 2.91 Å from the Be. A 3-fold site of N is empty, 2.07 Å from the B and 1.98 Å from the Be. The two empty sites are 1.45 Å apart. Those two atoms are 3.63 Å apart.", "largest_force_eV_per_Å": 0.02, "triplet_above_the_closed_shell_at_this_structure_and_k_point_eV": 2.41, "nearest_and_most_shifted_atoms": {"columns": "atom, x, y and z (Å from the defect's middle), Bader charge (e), and initial-state shift (eV; B 1s, Be 1s and N 1s) from its own site in the perfect crystal, or for one of the defect's own atoms from its reference", "rows": ["B1 1.249 0.293 0.959 +2.21 +3.66", "N3 0.946 1.538 0.339 -2.22 +1.73", "N4 2.198 -0.632 0.382 -2.22 +2.13", "N5 -1.523 1.556 -0.165 -2.25 +0.29", "N6 -2.894 -0.722 -0.329 -2.25 +0.31", "N7 0.933 0.112 2.553 -2.24 +3.55", "N8 -1.596 0.107 -2.825 -2.29 +2.36", "B9 -0.355 -2.536 0.029 +2.14 +3.78", "B10 2.198 2.259 0.079 +2.22 +1.62", "B11 3.460 0.087 0.096 +2.22 +1.77", "B12 -2.798 2.232 -0.049 +2.21 +0.99", "B13 -4.100 0.035 -0.114 +2.22 +0.92", "B14 0.912 1.604 3.002 +2.21 +2.30", "B15 2.211 -0.645 3.023 +2.21 +2.38", "B16 -0.327 2.255 0.098 +2.23 +1.27", "B17 2.215 -2.062 0.210 +2.24 +2.50", "N18 0.949 -2.811 0.122 -2.22 +3.09", "N19 -1.639 -2.849 -0.076 -2.21 +2.76", "B20 -0.379 -0.639 2.905 +2.20 +2.36"]}, "references": {"Be_B(-1)": "One Be lies on a 3-fold site of B, with 3 N at 1.55 Å."}, "primitive_cell_Å": ["2.5040 0.0000 0.0000", "-1.2520 2.1685 0.0000", "0.0000 0.0000 6.6610"], "supercell_matrix": [[-2, 3, -1], [-2, 3, 1], [5, 3, -1]], "nearest_image_Å": 12.8}, "run_times": ["r²SCAN relaxation in VASP, with core levels and a triplet's single point, 2 runs (167 to 168 atoms): 323 to 471 s each on 16 vCPUs (Intel Xeon).", "r²SCAN relaxation of the perfect cell in VASP, with core levels (168 atoms): 107 s on 16 vCPUs (AMD EPYC).", "r²SCAN single point in VASP, and its Bader charges in critic2, 3 runs (167 to 168 atoms): 111 to 213 s each on 16 vCPUs (AMD EPYC, Intel Xeon).", "r²SCAN single points without a core hole and with each, in VASP, from a semilocal warm-up, 4 runs (167 to 168 atoms): 161 to 825 s each on 16 vCPUs (AMD EPYC, Intel Xeon).", "HSE06 single point without a core hole, in VASP, from a semilocal warm-up, 3 runs (167 to 168 atoms): 418 to 569 s each on 16 vCPUs (AMD EPYC, Intel Xeon).", "HSE06 single point with a core hole, in VASP, from a semilocal warm-up, 6 runs (167 to 168 atoms): 361 to 7,324 s each on 16 vCPUs (AMD EPYC, Intel Xeon).", "PBEsol single points without a core hole and with each, in VASP, from a semilocal warm-up, 4 runs (167 to 168 atoms): 121 to 193 s each on 16 vCPUs (AMD EPYC, Intel Xeon).", "PBEsol single point without a core hole, in VASP, from a semilocal warm-up (168 atoms): 57 s on 16 vCPUs (AMD EPYC)."]}